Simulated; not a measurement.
{"formula": "Zr(PO4)F", "space_group": "C2/c", "property": "band gap", "method": {"name": "HSE06, without phonons or spin–orbit coupling, but for the values that name the coupling", "program": "dft"}, "notes": ["HSE06's band edges were sought on its k-mesh, at points where the ground state's bands lie at or near their edges, and where its own levels pointed to a narrower gap. So a place that symmetry doesn't fix is usually taken from those bands, and is only rough.", "Coordinates of k are in the reciprocal axes of the conventional cell."], "structure": {"cell": {"a": 7.717, "b": 7.373, "c": 7.715, "beta": 117.81}, "sites": [["Zr", "4c", 0.25, 0.25, 0], ["P", "4e", 0, 0.1303, 0.25], ["O", "8f", 0.0978, 0.2494, 0.1585], ["O", "8f", 0.1553, 0.0084, 0.408], ["F", "4e", 0, 0.6632, 0.25]], "relaxed_in": "r²SCAN", "starting_structure": "a guess, made by putting other elements into another crystal's structure, and relaxing or resizing it with learned potentials"}, "values": {"band_gap_eV": 6.14, "gap_type": "indirect", "valence_top_at": "near k = (0.01, 0, −0.22)", "conduction_bottom_at": "zone-boundary point k = (0.5, 0.5, −0.5)", "least_direct_gap_eV": 6.22, "least_direct_gap_at": "zone-boundary point k = (0.5, 0.5, −0.5)", "band_gap_with_spin_orbit_eV": 6.14}, "ground_state": {"method": "r²SCAN", "program": "dft", "energy_above_hull_meV_per_atom": 7, "band_gap_eV": 4.92, "magnetic_order": "none"}, "notes_on_the_results": {"notes": ["Spin–orbit coupling doesn't change the gap in r²SCAN on this structure, and so is taken not to change HSE06's."], "on_the_method": {"known_error": "In our tests on 19 crystals other than halides to which it gave over 6 eV, HSE06 missed the measured gap, mostly an edge of absorption, by 0.65 eV on average, and was usually too narrow."}}, "run_times": {"this_property": ["HSE06 single point with band energies (14 atoms, 45 k-points, bands at 7 k-points): 19 s on 16 vCPUs (AMD EPYC).", "r²SCAN+SOC single point with band energies (14 atoms, 45 k-points, with a search for the band edges over many further k-points): 13 s on 16 vCPUs (AMD EPYC).", "Together these used 8.5 vCPU-minutes.", "Of these, the runs added for a study of the band edges with spin–orbit coupling (methods run: r²SCAN+SOC) used 3.5 vCPU-minutes.", "A calculation may also rest on runs that weren't added for it."]}}